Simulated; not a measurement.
{"material": "amorphous La₂Si₂O₇", "defect": "Sn in place of Si", "method": "These results are calculated by density functional theory, in the hybrid HSE06 unless a key names another functional. The film is modelled by 6 periodic cells, with no surface, which were chosen from 8 for a low energy, a wide gap and few dangling bonds. First the learned potential PET-MAD-S 1.6 quenched them from the melt at about 70 K/ps, with springs to keep hot anions from pairing. r²SCAN then aged each by keeping whichever of over 100 local disturbances lowered it, and r²SCAN+rVV10 relaxed it to zero stress. Plain r²SCAN then relaxed its atoms once more. Each site is a random Si atom of a cell. The film only relaxes about the defect, and isn't melted or annealed with it, so an impurity that was there during growth may be bonded otherwise. Our plane-wave PAW DFT code relaxed each charge at fixed volume and spin, first in r²SCAN (500 eV) from distorted starts and from the neighbouring charges' structures, and then in HSE06 (450 eV) from the best of those, at Γ. Spin–orbit coupling and zero-point motion are left out. Charged cells have Kumagai and Oba's correction, and vertical levels that of Gake et al., both in our own code, with the film's dielectric constants from perturbation theory in r²SCAN, at Γ in one to three of its cells.", "known_error": "In our tests, mostly on vacancies, H and main-group guests in oxides and nitrides, a site's thermodynamic level in HSE06 moved by 0.05 eV in VASP at the same structures (root mean square), by 0.2 in a cell four times as large, and by 0.2 with 60% more starts, which moved a mean of six sites by 0.1. Most hardly moved, and a few by 1 eV or more. Those starts moved HSE06's vertical levels by 0.4 eV, and formation energies in both HSE06 and r²SCAN by 0.2, apart from two sites in Si₃N₄. Where we compared them, HSE06's gaps of such cells lay from about 1.5 eV under measured ones (SiO₂ and AlN) to about 1 over (Nb₂O₅), so whether a level near an edge is in a real film's gap isn't settled.", "check_against_measurements": "In HSE06, eleven vertical levels in amorphous oxides were 0.9 eV from measured absorption, photoemission and detrapping energies (root mean square), which misses our bar of 0.6, though an absorption also has the attraction that these leave out. The error in a change was 1.2 eV, against 2.1 for predicting none. HSE06's thermodynamic levels in two silicate glasses failed against redox potentials in melts: under 80% of pairs were in order, and changes were worse than predicting none. A melt compensates each charge and these cells don't, and the errors follow the defect's charge, by about 1 eV for each unit.", "definitions": "A level is the Fermi level at which two relaxed charges are equal in energy, whatever barrier lies between them. A vertical level keeps the atoms of its first charge, and has no attraction between electron and hole. Each method's edges are its own highest filled and lowest empty levels of the same cell with nothing added. They can be tail states, and they and the film's own traps can lie on the miscoordinated atoms that a fast quench leaves. U is the level at which a charge gains an electron less that at which it loses one. It is given only at sites where every carrier is on or beside the defect, and the spin on the Sn changes in both steps with no bond between anions made or broken, so its mean needn't be the difference of the mean levels. A carrier counts as spread if under about half of it lies in a sphere of 15 atoms' volume. So small a cell can't hold a shallow, hydrogen-like state. A state with no unpaired electron is spin-restricted. Each method has its own state of each charge, which is the lowest that it found, except that one with a spread carrier has to be 0.7 eV lower to count, and one with a carrier trapped elsewhere 0.5 eV. Charges that weren't tried can be lower, as the film itself can trap further carriers. A bond is any contact within 0.45 Å of the covalent radii's sum that no third atom bridges at over 80°. Formation energies have the Fermi level at the method's own valence edge, and exchange atoms with grey Sn and Si. They leave out what the glass itself gained, where undoing the defect shows a gain. If the Sn held all the change, its formal valence would be the charge plus 4. An atom's spin or share is that in its Voronoi cell.", "charges_tried": ["+1", "0", "−1", "−2"], "site": "4 of 6", "place_angstrom": [8.7, 2.83, 8.96], "bonds_of_the_Si_that_was_there_in_r2scan": "O at 1.59, O at 1.61, O at 1.62, O at 1.69 Å", "the_host_cells_atoms_by_number_of_bonds_in_r2scan": {"La": {"7": 9, "8": 11}, "O": {"2": 6, "3": 37, "4": 27}, "Si": {"4": 20}}, "structure_before_relaxing_made_from_the_r2scan_host": {"lattice_angstrom": [[11.594, 0.433, 0.045], [0.423, 11.785, 0.27], [0.039, 0.266, 11.547]], "positions_angstrom": {"La1": [11.69, 1.93, 10.13], "La2": [5.4, 6.69, 3.81], "La3": [5.54, 3.78, 9.03], "La4": [1.68, 7.11, 2.46], "La5": [2.42, 5.55, 10.55], "La6": [10.77, 10.12, 4.49], "La7": [8.14, 5.8, 6.64], "La8": [7.86, 1.91, 0.59], "La9": [6.94, 9.87, 1.71], "La10": [2.31, 8.51, 5.87], "La11": [8.22, 9.17, 9.61], "La12": [11.23, 7.42, 8.13], "La13": [4.3, 11.31, -0.35], "La14": [8.88, 5.69, 10.52], "La15": [5.72, 9.76, 6.34], "La16": [11.24, 1.86, 6.17], "La17": [9.52, 6.13, 2.95], "La18": [7.69, 0.69, 6.08], "La19": [2.5, 3.75, 3.77], "La20": [3.79, 1.37, 6.9], "O21": [11.83, 5.57, 4.06], "O22": [1.17, 5.06, 8.59], "O23": [5.04, 6.18, 0.65], "O24": [7.42, 1.89, 9.53], "O25": [5.51, 12.78, 9.32], "O26": [6.96, 2.61, 4.5], "O27": [6.04, 2.8, 6.89], "O28": [5.96, 5.86, 8.06], "O29": [0.39, 9.15, 11.38], "O30": [3.55, 8.46, 3.29], "O31": [6.94, 7.68, 5.48], "O32": [5.33, 1.5, 0.43], "O33": [8.02, 8.3, 3.1], "O34": [1.81, 0.94, 11.66], "O35": [9.4, 1.95, 4.73], "O36": [0.67, 3.67, 10.91], "O37": [2.05, 1.39, 5.09], "O38": [5.17, 3.83, 1.8], "O39": [0.91, 8.43, 4.11], "O40": [6.08, 4.99, 5.26], "O41": [8.93, 7.01, 8.53], "O42": [1.37, 4.0, 6.07], "O43": [10.89, 7.77, 1.8], "O44": [10.59, 5.49, 6.58], "O45": [0.71, 11.15, 8.43], "O46": [10.34, 11.55, 6.72], "O47": [8.82, 4.54, 4.57], "O48": [3.11, 2.29, 1.72], "O49": [8.54, 3.02, 2.39], "O50": [0.53, 2.5, 1.81], "O51": [6.31, 8.57, 8.31], "O52": [4.29, 7.69, 7.0], "O53": [1.46, 4.9, 1.29], "O54": [5.73, 9.53, 3.85], "O55": [9.49, 2.04, 7.83], "O56": [4.49, 10.74, 1.95], "O57": [4.0, 3.8, 10.99], "O58": [3.32, 5.77, 3.69], "O59": [3.26, 3.56, 8.01], "O60": [9.45, 9.68, 0.51], "O61": [6.91, 4.52, 11.41], "O62": [11.02, 10.83, 2.35], "O63": [8.01, 4.22, 8.55], "O64": [0.96, 11.17, 5.2], "O65": [8.16, 10.04, 5.28], "O66": [7.0, 11.34, 10.95], "O67": [2.44, 0.51, 9.03], "O68": [9.53, 3.19, 10.31], "O69": [7.12, 7.39, 10.9], "O70": [3.52, 10.73, 4.56], "O71": [10.12, 7.74, 10.82], "O72": [5.87, 11.94, 6.24], "O73": [5.31, 8.88, 0.04], "O74": [7.66, 11.35, 8.43], "O75": [1.63, 0.33, 2.7], "O76": [1.45, 7.59, 9.46], "O77": [4.32, 2.97, 4.97], "O78": [2.56, 7.76, 11.76], "O79": [3.18, 10.48, 7.41], "O80": [0.26, 9.03, 6.87], "O81": [9.88, 0.77, 11.46], "O82": [1.09, 6.57, 6.18], "O83": [2.54, 9.91, 10.04], "O84": [10.27, 9.83, 8.85], "O85": [8.49, 11.58, 1.96], "O86": [7.05, 5.7, 2.22], "O87": [4.61, 7.21, 9.77], "O88": [10.37, 4.9, 1.03], "O89": [0.79, 2.45, 7.99], "O90": [9.53, 7.72, 5.08], "Si91": [0.27, 3.86, 0.87], "Si92": [10.62, 8.49, 0.39], "Si93": [7.01, 12.23, 9.6], "Si94": [9.93, 11.14, 1.26], "Si95": [1.67, 3.8, 7.73], "Si96": [8.14, 8.49, 4.73], "Si97": [11.13, 10.62, 7.77], "Si98": [1.75, 8.6, 10.66], "Si99": [2.35, 10.9, 8.71], "Si100": [4.25, 9.9, 3.3], "Si101": [8.48, 3.08, 3.99], "Si102": [5.8, 3.42, 5.39], "Si103": [5.27, 7.3, 8.23], "Si104": [6.13, 5.0, 1.11], "Si105": [5.52, 7.63, 11.11], "Si106": [1.83, 0.02, 4.26], "Si107": [11.91, 5.7, 5.68], "Si108": [1.73, 1.4, 1.53], "Si109": [4.41, 2.76, 0.8], "Sn110": [8.7, 2.83, 8.96]}}, "gap_in_hse06_ev": 5.71, "gap_in_r2scan_ev": 4.49, "levels": [{"charges": "+1/0", "above_valence_edge_in_hse06_ev": 0.74, "below_conduction_edge_in_hse06_ev": 4.97, "above_valence_edge_in_r2scan_ev": 0.02, "notes_on_hse06": ["Here a carrier lies mainly on the film's atoms beyond the defect's first neighbours at charge +1, in a trap that the film has anyway or that the defect made."]}, {"charges": "0/−1", "above_valence_edge_in_hse06_ev": 4.76, "below_conduction_edge_in_hse06_ev": 0.95, "above_valence_edge_in_r2scan_ev": 3.99}, {"charges": "−1/−2", "above_valence_edge_in_hse06_ev": 3.27, "below_conduction_edge_in_hse06_ev": 2.45, "above_valence_edge_in_r2scan_ev": 2.31}, {"charges": "0/−2", "above_valence_edge_in_hse06_ev": 4.01, "below_conduction_edge_in_hse06_ev": 1.7, "above_valence_edge_in_r2scan_ev": 3.15}], "vertical_levels": [{"from_charge": "−1", "to_charge": "0", "above_valence_edge_in_hse06_ev": 1.83, "below_conduction_edge_in_hse06_ev": 3.88}, {"from_charge": "−1", "to_charge": "−2", "above_valence_edge_in_hse06_ev": 4.95, "below_conduction_edge_in_hse06_ev": 0.76}, {"from_charge": "−2", "to_charge": "−1", "above_valence_edge_in_hse06_ev": 1.78, "below_conduction_edge_in_hse06_ev": 3.93}], "u_by_charge_in_hse06_ev": {"−1": -1.49}, "states_in_hse06": [{"charge": "+1", "unpaired_electrons": 1, "carriers": "some trapped elsewhere in the film", "lowest_of_the_charges_tried_at_fermi_levels": "below 0.74 eV", "formation_energy_in_r2scan_ev": 4.22, "correction_included_in_hse06_ev": 0.24, "bonds_of_the_added_Sn": "O at 1.96, O at 2.05, O at 2.08, O at 2.08, O at 2.09, O at 2.14 Å", "atoms_with_most_spin": [{"atom": "O39", "spin": 0.84, "from_the_added_atom_angstrom": 8.4, "bonds": "La at 2.40, La at 2.53, La at 2.58 Å"}], "other_minima": [{"uncorrected_energy_over_this_in_hse06_ev": 0.3, "unpaired_electrons": 1}, {"uncorrected_energy_over_this_in_hse06_ev": 0.91, "unpaired_electrons": 1}, {"uncorrected_energy_over_this_in_hse06_ev": 1.09, "unpaired_electrons": 1}, {"uncorrected_energy_over_this_in_hse06_ev": 1.35, "unpaired_electrons": 1, "carriers": "on or beside the defect"}, {"uncorrected_energy_over_this_in_hse06_ev": 1.37, "unpaired_electrons": 1}, {"uncorrected_energy_over_this_in_hse06_ev": 1.85, "unpaired_electrons": 1, "carriers": "on or beside the defect"}], "unpaired_electrons_tried_in_either_method": [1], "starts": {"HSE06": 9, "r²SCAN": 15}, "largest_force_ev_per_angstrom": 0.019, "relaxed_positions_of_atoms_that_moved_over_0.15_angstrom": {"La1": [11.93, 1.86, 10.92], "La2": [5.72, 6.69, 3.82], "La3": [6.02, 3.67, 9.47], "La4": [2.42, 7.38, 1.78], "La5": [2.55, 5.17, 9.66], "La6": [11.23, 10.41, 3.21], "La7": [8.17, 5.58, 6.88], "La8": [8.21, 2.42, 1.24], "La9": [7.07, 9.84, 1.41], "La10": [2.39, 7.57, 5.46], "La11": [8.05, 9.02, 8.69], "La12": [11.22, 7.53, 7.75], "La13": [3.86, 10.83, -0.13], "La14": [9.83, 5.34, 10.5], "La15": [5.09, 10.01, 5.94], "La16": [10.71, 1.88, 5.46], "La18": [7.49, 0.41, 6.09], "La19": [2.37, 4.12, 3.94], "La20": [3.59, 1.52, 7.19], "O21": [11.42, 4.7, 4.09], "O22": [0.1, 4.92, 8.68], "O23": [5.86, 6.3, -0.47], "O24": [7.31, 1.65, 9.84], "O25": [5.27, 13.11, 9.48], "O26": [6.63, 2.68, 4.81], "O27": [5.77, 3.07, 7.25], "O28": [4.64, 5.69, 8.49], "O29": [0.07, 8.05, 10.26], "O30": [2.51, 9.9, 1.89], "O31": [8.05, 7.25, 4.75], "O32": [5.97, 2.53, 0.69], "O33": [6.46, 9.04, 3.85], "O34": [2.55, 1.29, 11.98], "O35": [8.82, 1.81, 3.79], "O36": [0.78, 4.03, 11.12], "O37": [1.71, 1.2, 5.56], "O38": [5.43, 4.95, 1.64], "O39": [0.68, 7.86, 3.62], "O40": [6.09, 5.11, 5.51], "O41": [9.25, 6.96, 8.73], "O42": [0.01, 3.47, 6.5], "O43": [11.82, 8.71, 1.39], "O44": [10.29, 6.23, 6.0], "O45": [0.68, 10.88, 7.75], "O46": [10.46, 11.37, 5.77], "O47": [8.98, 3.79, 5.49], "O48": [3.58, 3.14, 1.85], "O49": [8.03, 4.23, 3.04], "O50": [1.02, 2.61, 1.87], "O51": [6.7, 7.28, 7.68], "O52": [4.36, 7.77, 6.71], "O53": [1.37, 5.21, 1.8], "O54": [3.91, 8.56, 3.64], "O55": [9.08, 1.52, 7.26], "O56": [4.94, 10.73, 2.21], "O57": [4.22, 4.22, 11.0], "O58": [3.36, 6.08, 3.77], "O59": [2.06, 3.25, 8.26], "O60": [9.77, 9.66, 0.01], "O61": [7.78, 4.96, 11.77], "O62": [11.25, 11.69, 1.1], "O63": [8.35, 4.08, 8.83], "O64": [0.8, 11.87, 3.95], "O65": [7.68, 9.73, 5.98], "O66": [6.2, 11.38, 11.13], "O67": [1.85, 0.33, 9.31], "O68": [9.68, 2.91, 10.98], "O69": [7.11, 8.83, 10.83], "O70": [3.2, 10.78, 4.42], "O71": [9.98, 7.31, 12.04], "O72": [5.63, 12.06, 6.23], "O73": [4.71, 8.58, 0.39], "O74": [7.19, 11.31, 8.61], "O75": [2.73, 1.29, 3.18], "O76": [1.85, 7.3, 8.5], "O77": [4.05, 3.29, 5.34], "O78": [2.45, 7.26, 11.0], "O79": [3.36, 10.81, 7.57], "O80": [0.49, 8.86, 6.07], "O81": [9.9, 0.45, 10.02], "O82": [1.3, 5.58, 5.8], "O83": [2.17, 9.65, 9.72], "O84": [10.16, 9.68, 7.82], "O85": [8.64, 11.72, 1.04], "O86": [7.21, 6.82, 1.87], "O87": [4.98, 8.25, 9.29], "O88": [10.49, 4.53, 1.4], "O89": [-0.4, 2.28, 8.73], "O90": [9.03, 9.44, 3.52], "Si91": [0.5, 4.03, 1.15], "Si92": [10.79, 8.37, 0.19], "Si93": [6.62, 12.25, 9.82], "Si94": [9.96, 11.3, 0.19], "Si95": [0.48, 3.47, 8.08], "Si96": [7.92, 8.88, 4.58], "Si97": [11.21, 10.46, 6.87], "Si98": [1.69, 8.11, 9.88], "Si99": [2.1, 10.87, 8.56], "Si100": [3.7, 10.03, 2.96], "Si101": [8.11, 3.2, 4.28], "Si102": [5.58, 3.59, 5.73], "Si103": [5.12, 7.15, 8.03], "Si104": [6.67, 5.72, 0.82], "Si105": [5.64, 8.15, 10.79], "Si106": [1.86, 0.37, 4.2], "Si107": [11.48, 5.25, 5.58], "Si108": [2.5, 1.91, 1.73], "Si109": [4.81, 3.6, 0.89], "Sn110": [9.15, 2.17, 9.11]}}, {"charge": "0", "unpaired_electrons": 0, "lowest_of_the_charges_tried_at_fermi_levels": "above 0.74 eV and below 4.01 eV", "formation_energy_in_r2scan_ev": 4.24, "bonds_of_the_added_Sn": "O at 1.96, O at 2.06, O at 2.07, O at 2.08, O at 2.09, O at 2.13 Å", "other_minima": [{"uncorrected_energy_over_this_in_hse06_ev": 0.59, "unpaired_electrons": 0}, {"uncorrected_energy_over_this_in_hse06_ev": 0.68, "unpaired_electrons": 0}, {"uncorrected_energy_over_this_in_hse06_ev": 1.13, "unpaired_electrons": 0}, {"uncorrected_energy_over_this_in_hse06_ev": 1.63, "unpaired_electrons": 0}], "unpaired_electrons_tried_in_either_method": [0], "starts": {"HSE06": 6, "r²SCAN": 13}, "largest_force_ev_per_angstrom": 0.022, "relaxed_positions_of_atoms_that_moved_over_0.15_angstrom": {"La1": [11.93, 1.83, 10.94], "La2": [5.71, 6.69, 3.82], "La3": [6.03, 3.68, 9.46], "La4": [2.38, 7.37, 1.84], "La5": [2.55, 5.16, 9.67], "La6": [11.43, 10.22, 3.2], "La7": [8.18, 5.57, 6.87], "La8": [8.19, 2.38, 1.23], "La9": [7.08, 9.82, 1.39], "La10": [2.35, 7.61, 5.47], "La11": [8.05, 9.0, 8.71], "La12": [11.22, 7.53, 7.75], "La13": [3.87, 10.82, -0.12], "La14": [9.83, 5.32, 10.49], "La15": [5.12, 9.97, 5.87], "La16": [10.71, 1.86, 5.42], "La17": [9.51, 6.1, 2.8], "La18": [7.52, 0.38, 6.12], "La19": [2.38, 4.13, 3.96], "La20": [3.6, 1.49, 7.19], "O21": [11.41, 4.66, 4.1], "O22": [0.12, 4.91, 8.68], "O23": [5.83, 6.28, -0.46], "O24": [7.31, 1.65, 9.86], "O25": [5.29, 13.11, 9.47], "O26": [6.63, 2.65, 4.8], "O27": [5.79, 3.06, 7.25], "O28": [4.62, 5.69, 8.49], "O29": [0.06, 8.02, 10.18], "O30": [2.58, 9.93, 1.87], "O31": [8.0, 7.16, 4.8], "O32": [5.94, 2.48, 0.74], "O33": [6.61, 9.06, 3.77], "O34": [2.56, 1.28, 11.99], "O35": [8.81, 1.8, 3.77], "O36": [0.77, 4.05, 11.13], "O37": [1.72, 1.19, 5.57], "O38": [5.42, 4.91, 1.64], "O39": [1.18, 8.08, 3.66], "O40": [6.09, 5.09, 5.51], "O41": [9.26, 6.95, 8.73], "O42": [-0.02, 3.45, 6.51], "O43": [11.79, 8.69, 1.28], "O44": [10.3, 6.23, 6.0], "O45": [0.66, 10.94, 7.83], "O46": [10.44, 11.39, 5.86], "O47": [8.97, 3.78, 5.47], "O48": [3.53, 3.15, 1.83], "O49": [8.01, 4.22, 3.02], "O50": [0.98, 2.58, 1.84], "O51": [6.73, 7.22, 7.75], "O52": [4.44, 7.8, 6.7], "O53": [1.35, 5.18, 1.85], "O54": [4.06, 8.59, 3.67], "O55": [9.07, 1.55, 7.27], "O56": [4.99, 10.75, 2.22], "O57": [4.24, 4.18, 10.99], "O58": [3.41, 6.06, 3.78], "O59": [2.06, 3.23, 8.25], "O60": [9.74, 9.64, -0.08], "O61": [7.75, 4.91, 11.73], "O62": [11.29, 11.63, 1.06], "O63": [8.36, 4.07, 8.84], "O64": [0.8, 11.83, 3.96], "O65": [7.73, 9.67, 5.97], "O66": [6.21, 11.37, 11.12], "O67": [1.89, 0.31, 9.34], "O68": [9.69, 2.9, 11.0], "O69": [7.12, 8.79, 10.84], "O70": [3.23, 10.79, 4.4], "O71": [9.95, 7.3, 11.97], "O72": [5.65, 12.02, 6.24], "O73": [4.74, 8.59, 0.4], "O74": [7.22, 11.32, 8.62], "O75": [2.72, 1.3, 3.19], "O76": [1.88, 7.28, 8.49], "O77": [4.05, 3.25, 5.35], "O78": [2.43, 7.23, 11.0], "O79": [3.35, 10.8, 7.56], "O80": [0.47, 8.88, 6.23], "O81": [9.9, 0.45, 10.01], "O82": [1.3, 5.54, 5.79], "O83": [2.17, 9.63, 9.72], "O84": [10.13, 9.71, 7.92], "O85": [8.67, 11.68, 1.04], "O86": [7.22, 6.77, 1.86], "O87": [4.98, 8.24, 9.3], "O88": [10.47, 4.54, 1.41], "O89": [-0.39, 2.28, 8.76], "O90": [9.24, 9.18, 3.6], "Si91": [0.47, 4.02, 1.17], "Si92": [10.77, 8.36, 0.12], "Si93": [6.63, 12.25, 9.82], "Si94": [9.98, 11.27, 0.17], "Si95": [0.48, 3.45, 8.08], "Si96": [8.01, 8.8, 4.59], "Si97": [11.19, 10.49, 6.97], "Si98": [1.7, 8.09, 9.87], "Si99": [2.11, 10.86, 8.58], "Si100": [3.76, 10.03, 2.96], "Si101": [8.1, 3.19, 4.26], "Si102": [5.58, 3.57, 5.73], "Si103": [5.14, 7.15, 8.03], "Si104": [6.65, 5.68, 0.81], "Si105": [5.64, 8.13, 10.8], "Si106": [1.86, 0.36, 4.2], "Si107": [11.47, 5.23, 5.58], "Si108": [2.47, 1.91, 1.73], "Si109": [4.8, 3.57, 0.9], "Sn110": [9.16, 2.17, 9.12]}}, {"charge": "−1", "unpaired_electrons": 1, "carriers": "on or beside the defect", "formation_energy_in_r2scan_ev": 8.23, "correction_included_in_hse06_ev": -0.02, "bonds_of_the_added_Sn": "O at 1.99, O at 2.06, O at 2.09, O at 2.15, O at 2.32 Å", "atoms_with_most_spin": [{"atom": "Sn110", "spin": 0.45}, {"atom": "O55", "spin": 0.15, "from_the_added_atom_angstrom": 2.0, "bonds": "Sn at 1.99, La at 2.34, La at 2.42, La at 3.16 Å"}, {"atom": "O68", "spin": 0.14, "from_the_added_atom_angstrom": 2.1, "bonds": "Sn at 2.09, La at 2.40, La at 2.47, La at 2.50 Å"}], "other_minima": [{"uncorrected_energy_over_this_in_hse06_ev": 0.13, "unpaired_electrons": 1}, {"uncorrected_energy_over_this_in_hse06_ev": 0.66, "unpaired_electrons": 1, "carriers": "some trapped elsewhere in the film"}, {"uncorrected_energy_over_this_in_hse06_ev": 0.88, "unpaired_electrons": 1, "carriers": "some trapped elsewhere in the film"}], "unpaired_electrons_tried_in_either_method": [1], "starts": {"HSE06": 5, "r²SCAN": 20}, "largest_force_ev_per_angstrom": 0.036, "relaxed_positions_of_atoms_that_moved_over_0.15_angstrom": {"La1": [11.75, 1.75, 10.53], "La2": [5.61, 6.72, 3.8], "La3": [5.94, 3.95, 9.25], "La4": [1.61, 7.59, 2.05], "La5": [2.16, 5.26, 10.31], "La6": [10.94, 10.25, 4.35], "La7": [8.06, 5.5, 6.69], "La8": [7.87, 1.58, 0.49], "La9": [7.05, 9.67, 1.39], "La10": [2.43, 7.99, 5.65], "La11": [8.26, 9.09, 9.35], "La12": [11.08, 7.53, 7.92], "La13": [4.24, 11.28, -0.02], "La14": [9.34, 5.39, 10.46], "La15": [5.33, 9.92, 6.46], "La16": [10.79, 2.09, 5.56], "La17": [9.63, 6.1, 3.17], "La18": [7.48, 0.58, 6.0], "La19": [2.62, 4.24, 3.55], "La20": [3.58, 1.52, 7.21], "O21": [11.94, 5.33, 4.04], "O22": [-0.06, 4.88, 8.76], "O23": [5.35, 6.5, 0.89], "O24": [7.19, 1.86, 9.56], "O25": [5.27, 12.53, 9.47], "O26": [6.68, 2.58, 4.66], "O27": [5.64, 3.04, 7.07], "O29": [0.54, 8.79, 11.27], "O30": [2.95, 9.46, 2.23], "O31": [7.19, 7.46, 5.54], "O32": [5.32, 1.76, 0.37], "O33": [7.26, 8.45, 3.25], "O34": [1.9, 0.91, 12.18], "O35": [8.93, 1.46, 4.21], "O36": [0.64, 3.61, 11.14], "O37": [1.76, 1.13, 5.76], "O38": [5.26, 4.13, 1.73], "O39": [0.9, 8.24, 4.07], "O41": [8.88, 7.01, 8.35], "O42": [0.43, 3.72, 6.33], "O43": [10.76, 7.56, 1.59], "O44": [10.27, 6.11, 5.93], "O45": [0.74, 10.98, 8.52], "O46": [10.51, 11.67, 6.59], "O47": [8.95, 4.1, 4.39], "O48": [3.12, 2.84, 1.47], "O49": [7.84, 2.88, 2.25], "O50": [0.63, 2.63, 2.08], "O52": [4.19, 7.65, 7.2], "O53": [1.41, 5.06, 1.32], "O54": [4.62, 8.85, 4.3], "O55": [8.82, 2.44, 6.78], "O56": [5.14, 10.79, 2.43], "O57": [4.17, 4.15, 10.86], "O58": [3.23, 6.35, 3.71], "O59": [2.18, 3.52, 8.41], "O60": [9.56, 9.51, 0.23], "O61": [7.08, 4.87, 11.34], "O62": [11.27, 10.32, 2.08], "O63": [8.25, 4.24, 8.72], "O64": [0.7, 11.79, 4.3], "O65": [7.66, 10.09, 5.41], "O66": [6.98, 11.44, 11.09], "O67": [2.21, 0.45, 9.42], "O68": [9.6, 3.01, 10.68], "O69": [7.15, 8.07, 11.15], "O70": [3.23, 10.8, 4.56], "O71": [10.25, 7.59, 10.5], "O72": [5.6, 12.11, 6.38], "O73": [4.97, 9.06, 0.08], "O75": [2.46, 1.29, 3.25], "O76": [1.49, 7.38, 9.16], "O77": [4.03, 3.21, 5.07], "O78": [2.67, 7.39, 11.41], "O79": [3.32, 10.73, 7.61], "O80": [0.5, 9.16, 6.6], "O81": [10.04, 0.52, 11.45], "O82": [1.22, 6.14, 6.27], "O83": [2.61, 9.71, 9.98], "O84": [10.29, 9.76, 8.45], "O85": [8.74, 11.25, 1.95], "O86": [7.36, 5.74, 2.29], "O87": [4.86, 7.21, 9.87], "O88": [10.35, 4.81, 1.27], "O89": [-0.23, 2.26, 8.26], "O90": [9.5, 8.35, 4.47], "Si91": [0.28, 3.92, 1.08], "Si92": [10.66, 8.27, 0.16], "Si93": [6.84, 12.2, 9.66], "Si94": [10.1, 10.82, 1.16], "Si95": [0.63, 3.62, 8.0], "Si96": [7.95, 8.65, 4.72], "Si97": [11.28, 10.66, 7.57], "Si98": [1.87, 8.32, 10.4], "Si100": [4.01, 10.0, 3.27], "Si101": [8.12, 2.82, 3.81], "Si102": [5.55, 3.48, 5.5], "Si104": [6.39, 5.21, 1.14], "Si105": [5.53, 7.86, 11.21], "Si106": [1.81, 0.3, 4.38], "Si107": [11.75, 5.6, 5.61], "Si108": [1.96, 1.72, 1.79], "Si109": [4.52, 3.1, 0.68], "Sn110": [9.11, 2.38, 8.75]}}, {"charge": "−2", "unpaired_electrons": 0, "carriers": "on or beside the defect", "lowest_of_the_charges_tried_at_fermi_levels": "above 4.01 eV", "formation_energy_in_r2scan_ev": 10.53, "correction_included_in_hse06_ev": 0.18, "bonds_of_the_added_Sn": "O at 2.06, O at 2.09, O at 2.11, O at 2.21 Å", "unpaired_electrons_tried_in_either_method": [0, 2], "starts": {"HSE06": 2, "r²SCAN": 20}, "largest_force_ev_per_angstrom": 0.018, "relaxed_positions_of_atoms_that_moved_over_0.15_angstrom": {"La1": [11.71, 2.05, 10.24], "La2": [5.49, 6.76, 3.95], "La3": [5.63, 3.67, 9.07], "La7": [8.22, 5.4, 6.76], "La8": [7.89, 1.9, 0.44], "La10": [2.33, 8.64, 5.96], "La15": [5.99, 9.76, 6.44], "La16": [11.02, 2.1, 6.04], "La18": [7.65, 0.79, 5.98], "O21": [11.95, 5.71, 4.05], "O23": [4.94, 6.1, 0.57], "O24": [7.28, 1.68, 9.49], "O25": [5.4, 12.53, 9.24], "O31": [7.2, 7.61, 5.57], "O35": [9.37, 1.7, 4.32], "O36": [0.74, 3.81, 10.96], "O39": [1.04, 8.63, 4.13], "O41": [9.0, 6.87, 8.54], "O44": [10.64, 5.61, 6.5], "O45": [0.66, 11.1, 8.6], "O46": [10.31, 11.76, 6.89], "O47": [9.02, 4.41, 4.41], "O49": [8.35, 3.06, 2.25], "O53": [1.58, 4.9, 1.39], "O54": [5.73, 9.57, 4.01], "O55": [8.87, 2.8, 6.69], "O63": [7.98, 4.21, 8.79], "O64": [0.89, 11.35, 5.27], "O66": [6.9, 11.1, 10.84], "O68": [9.61, 3.32, 10.71], "O73": [5.2, 8.82, 0.14], "O74": [7.56, 11.18, 8.3], "O85": [8.41, 11.53, 1.82], "O86": [6.89, 5.72, 2.26], "O88": [10.48, 4.99, 1.18], "O90": [9.77, 7.91, 4.8], "Si93": [6.92, 12.03, 9.51], "Si101": [8.49, 2.99, 3.83], "Sn110": [9.08, 2.48, 8.74]}}]}